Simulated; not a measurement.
{"material": "amorphous Nb₀.₈Y₀.₂O₂.₃ on 4H-SiC", "family": "amorphous insulators on GaN and silicon carbide", "design": {"channel": "4H-SiC", "host": "Nb", "guest": "Y", "share": 0.2, "nitrogen": 0}, "what": "one cell of amorphous Nb₀.₈Y₀.₂O₂.₃", "formula": "Nb24Y6O69", "method": "Quenched from the melt with the learned potential PET-MAD, which also gave the vibrations, and relaxed with its cell in r²SCAN (our DFT code). The gap with vibrations is from one snapshot, so its difference from the gap at rest is noisy. A gap is at Γ. It passes over one filled level for every 20 anions, and up to as many empty ones that are spread over fewer than ten atoms. The number of empty levels that are passed over is 1 in r²SCAN, 1 in HSE06, and in dielectric-dependent PBE0 1 at rest and 0 in the snapshot. So those four gaps may not all end on the same level. With no empty level passed over in each, and the same filled ones, the gaps would be 3.61, 4.64, 5.46 and 5.24 eV. Our DFT code is version 0.2.0, and VASP is version 6.6.1, in our patched build r10. PET-MAD gives forces in two ways, as the gradient of its energy and by a quicker direct prediction, which needn't agree with it. This cell was quenched with the gradient, and the glasses in the method's own check against measurements with the direct forces. The optical permittivity is from r²SCAN in VASP.", "check_against_measurements": {"summary": "Barriers for holes were compared with 18 photoemission values from three groups, mostly of simple oxides on GaN. A change of insulator within one group's values was 0.63 eV off, against 1.03 eV for predicting no change, but among the metal oxides alone it was hardly better than predicting no change. Barriers for electrons failed the same check (1.6 eV off, no better than no change), and oxynitrides, the interface's own dipole and the other properties are unchecked.", "properties": {"barrier for holes": {"bar": "missed, with an error in a change of 0.63 eV, where 0.5 was allowed and predicting no change gives 1.03", "least_change_taken_as_resolved": "0.65 eV"}}, "failed": {"barrier for electrons": "an error in a change of 1.63 eV, against a bar of 0.50 and 1.60 for predicting no change"}}, "known_limit": "Against 12 measured cases on GaN and SiC, ten of this method's conduction edges were within about 0.8 eV, as often high as low. MgO's was about 3 eV too low, and that of an oxide of Al and Ti 1.5 eV too high. So a change in the barrier for electrons between insulators was no better than predicting none.", "caveats": ["By our own rule, a cell is partly crystallised if its cations' strongest Bragg peak is over half a perfect crystal's. Glassy ones have 0.15 to 0.4 of it, and some lie between.", "The hybrid's gaps of these glasses can miss those of real films by about 2 eV either way. Silica's is 9.9 eV against a measured 8.9 (Afanas'ev and Stesmans, 2000), and MgO's barriers on GaN are 2.3 eV for holes and 0.1 for electrons, against a measured 1.2 and 2.8 (Supardan and colleagues, 2019)."], "quench_ps": 14.1, "partly_crystallised": false, "density_g_cm3": 3.92, "optical_permittivity_zz": 3.919, "gap_ev": {"r2scan": 3.74, "hse06": 4.776, "dielectric_dependent_pbe0": 5.589, "dielectric_dependent_pbe0_with_vibrations": 5.241}, "cations": {"Nb": {"anions_around": 5.125, "median_bond_angstrom": 1.937}, "Y": {"anions_around": 6.5, "median_bond_angstrom": 2.304}}, "largest_force_left_ev_angstrom": 0.032, "structure_from_learned_potential": {"lattice_angstrom": [[11.786, 0.0, 0.0], [0.0, 11.786, 0.0], [0.0, 0.0, 11.786]], "sites_fractional": [["Nb", 0.7286, 0.0135, 0.655], ["Nb", 0.5422, 0.5507, 0.5976], ["Nb", 0.9136, 0.2881, 0.1945], ["Y", 0.0214, 0.4073, 0.7697], ["Y", 0.4043, 0.2888, 0.5029], ["O", 0.2019, 0.0561, 0.0443], ["O", 0.053, 0.3075, 0.127], ["Nb", 0.649, 0.7799, 0.205], ["O", 0.7047, 0.2541, 0.797], ["O", 0.8525, 0.986, 0.7475], ["O", 0.7909, 0.1537, 0.6134], ["O", 0.0449, 0.4662, 0.9647], ["O", 0.376, 0.1302, 0.8658], ["Nb", 0.8216, 0.2579, 0.9018], ["O", 0.2775, 0.8609, 0.3319], ["O", 0.7473, 0.9085, 0.5388], ["O", 0.5048, 0.4483, 0.4947], ["O", 0.1917, 0.7602, 0.1142], ["O", 0.313, 0.4014, 0.3753], ["O", 0.6345, 0.4421, 0.6835], ["O", 0.7211, 0.59, 0.9503], ["O", 0.8915, 0.5377, 0.4546], ["Nb", 0.6689, 0.7351, 0.8905], ["O", 0.9462, 0.6582, 0.8964], ["Nb", 0.2784, 0.1394, 0.1532], ["O", 0.8626, 0.733, 0.414], ["Y", 0.0318, 0.0543, 0.3255], ["Nb", 0.843, 0.6403, 0.5786], ["O", 0.0765, 0.9181, 0.7342], ["O", 0.9086, 0.1249, 0.1955], ["O", 0.4331, 0.5531, 0.7248], ["O", 0.8489, 0.9871, 0.3565], ["O", 0.7936, 0.3559, 0.5219], ["O", 0.2884, 0.2845, 0.0918], ["O", 0.6093, 0.0501, 0.3614], ["Y", 0.9197, 0.8231, 0.8102], ["Nb", 0.3388, 0.7715, 0.4679], ["O", 0.1793, 0.309, 0.8856], ["O", 0.573, 0.2352, 0.5663], ["O", 0.57, 0.9916, 0.9804], ["Nb", 0.1444, 0.7921, 0.2703], ["O", 0.4043, 0.0488, 0.2011], ["O", 0.7341, 0.6532, 0.2633], ["O", 0.1879, 0.1443, 0.2752], ["Nb", 0.9492, 0.3656, 0.4668], ["Nb", 0.7458, 0.0961, 0.2791], ["Nb", 0.2743, 0.2169, 0.7895], ["O", 0.0902, 0.4523, 0.4279], ["Nb", 0.7119, 0.9963, 0.0272], ["O", 0.8038, 0.1023, 0.9513], ["O", 0.5299, 0.7779, 0.8418], ["Nb", 0.2918, 0.5569, 0.8004], ["O", 0.7645, 0.2431, 0.3075], ["O", 0.9525, 0.2291, 0.8214], ["O", 0.6031, 0.7446, 0.0645], ["O", 0.5947, 0.0071, 0.7281], ["O", 0.7567, 0.7258, 0.7591], ["Y", 0.4524, 0.9608, 0.8403], ["Nb", 0.2059, 0.5006, 0.3335], ["O", 0.2526, 0.6546, 0.3651], ["O", 0.991, 0.0104, 0.5206], ["O", 0.005, 0.3057, 0.6029], ["O", 0.8934, 0.5797, 0.1268], ["O", 0.6831, 0.6267, 0.5613], ["O", 0.1896, 0.4842, 0.1754], ["Nb", 0.902, 0.8802, 0.4744], ["O", 0.4465, 0.6702, 0.5211], ["Nb", 0.8877, 0.5992, 0.2934], ["O", 0.7667, 0.8589, 0.9395], ["O", 0.2317, 0.7837, 0.5796], ["O", 0.2363, 0.7025, 0.7956], ["O", 0.3347, 0.9482, 0.6963], ["O", 0.0385, 0.657, 0.2823], ["O", 0.2823, 0.5007, 0.9503], ["O", 0.4318, 0.9007, 0.4783], ["O", 0.6767, 0.1127, 0.1386], ["O", 0.3935, 0.1225, 0.42], ["O", 0.0961, 0.9288, 0.1903], ["Nb", 0.2194, 0.8577, 0.7353], ["Nb", 0.4587, 0.0013, 0.3516], ["Nb", 0.1723, 0.4007, 0.0325], ["O", 0.8255, 0.3153, 0.0627], ["O", 0.9809, 0.2438, 0.3722], ["O", 0.0442, 0.8597, 0.3812], ["O", 0.9137, 0.5414, 0.6714], ["O", 0.3441, 0.2969, 0.6736], ["O", 0.8553, 0.42, 0.867], ["O", 0.1841, 0.4856, 0.7201], ["Nb", 0.1575, 0.895, 0.0285], ["Nb", 0.6919, 0.3008, 0.6328], ["O", 0.0248, 0.8807, 0.9607], ["Nb", 0.8758, 0.5482, 0.9723], ["O", 0.5286, 0.8375, 0.2829], ["Y", 0.9941, 0.1049, 0.6773], ["O", 0.7406, 0.9075, 0.1708], ["O", 0.1695, 0.1322, 0.7159], ["O", 0.9018, 0.4297, 0.2852], ["O", 0.9255, 0.7802, 0.6146], ["O", 0.264, 0.8899, 0.9015]]}, "structure_after_r2scan": {"lattice_angstrom": [[11.774, 0.372, 0.32], [0.372, 11.928, 0.114], [0.32, 0.114, 11.686]], "sites_fractional": [["Nb", 0.7328, 0.0287, 0.6664], ["Nb", 0.5442, 0.5591, 0.5823], ["Nb", 0.909, 0.291, 0.2031], ["Y", 0.0219, 0.3961, 0.7705], ["Y", 0.4221, 0.3012, 0.5028], ["O", 0.2201, 0.0361, 0.0494], ["O", 0.0457, 0.3162, 0.1285], ["Nb", 0.6517, 0.7843, 0.2055], ["O", 0.7028, 0.2795, 0.811], ["O", 0.8582, 0.9875, 0.7493], ["O", 0.7976, 0.1666, 0.6312], ["O", 0.0478, 0.4746, 0.9641], ["O", 0.369, 0.1219, 0.8596], ["Nb", 0.8183, 0.2616, 0.9122], ["O", 0.2762, 0.838, 0.3049], ["O", 0.7524, 0.9227, 0.5517], ["O", 0.5288, 0.451, 0.4829], ["O", 0.1826, 0.7477, 0.1023], ["O", 0.3245, 0.407, 0.3738], ["O", 0.6159, 0.4524, 0.6895], ["O", 0.7244, 0.5885, 0.9483], ["O", 0.894, 0.5388, 0.4657], ["Nb", 0.6775, 0.7339, 0.891], ["O", 0.9388, 0.6689, 0.9103], ["Nb", 0.2837, 0.1299, 0.148], ["O", 0.8605, 0.735, 0.4263], ["Y", 0.0314, 0.05, 0.3263], ["Nb", 0.8428, 0.6483, 0.598], ["O", 0.0873, 0.9259, 0.7281], ["O", 0.9117, 0.1271, 0.1986], ["O", 0.4118, 0.5697, 0.6947], ["O", 0.8533, 0.9776, 0.3514], ["O", 0.7895, 0.3641, 0.5291], ["O", 0.2801, 0.2737, 0.0815], ["O", 0.6204, 0.041, 0.3725], ["Y", 0.9315, 0.8259, 0.8094], ["Nb", 0.3375, 0.7724, 0.4478], ["O", 0.1711, 0.3047, 0.8812], ["O", 0.5799, 0.2348, 0.5846], ["O", 0.5563, 0.9913, 0.9914], ["Nb", 0.1395, 0.7771, 0.2634], ["O", 0.4188, 0.0592, 0.2046], ["O", 0.7311, 0.6618, 0.282], ["O", 0.1887, 0.132, 0.2724], ["Nb", 0.9458, 0.3662, 0.4689], ["Nb", 0.7504, 0.0943, 0.2777], ["Nb", 0.272, 0.2149, 0.7812], ["O", 0.0901, 0.439, 0.4165], ["Nb", 0.7012, 0.9956, 0.0223], ["O", 0.7857, 0.1057, 0.9461], ["O", 0.5379, 0.7726, 0.8425], ["Nb", 0.2768, 0.5563, 0.7854], ["O", 0.7529, 0.2377, 0.3146], ["O", 0.9502, 0.2224, 0.8264], ["O", 0.6107, 0.7469, 0.0661], ["O", 0.601, 0.0156, 0.7495], ["O", 0.7697, 0.723, 0.7512], ["Y", 0.4498, 0.9521, 0.8453], ["Nb", 0.2074, 0.4961, 0.3288], ["O", 0.2386, 0.647, 0.3646], ["O", 0.9868, 0.0105, 0.5174], ["O", 0.0033, 0.3043, 0.6032], ["O", 0.8836, 0.576, 0.1358], ["O", 0.6848, 0.6306, 0.5677], ["O", 0.1972, 0.4786, 0.1684], ["Nb", 0.9045, 0.8789, 0.4784], ["O", 0.458, 0.6748, 0.4831], ["Nb", 0.8826, 0.5991, 0.307], ["O", 0.7633, 0.8617, 0.9304], ["O", 0.2401, 0.7772, 0.5758], ["O", 0.2076, 0.6996, 0.7975], ["O", 0.3505, 0.93, 0.6933], ["O", 0.0315, 0.6504, 0.2794], ["O", 0.2829, 0.4864, 0.9329], ["O", 0.4016, 0.9118, 0.4636], ["O", 0.6732, 0.1069, 0.1436], ["O", 0.4071, 0.1403, 0.4235], ["O", 0.0886, 0.92, 0.1875], ["Nb", 0.2279, 0.8521, 0.73], ["Nb", 0.4688, 0.0141, 0.3546], ["Nb", 0.1751, 0.4003, 0.0285], ["O", 0.8171, 0.3095, 0.0745], ["O", 0.9738, 0.2425, 0.3723], ["O", 0.0487, 0.8498, 0.3852], ["O", 0.9167, 0.5414, 0.6807], ["O", 0.3473, 0.3038, 0.6741], ["O", 0.8636, 0.4182, 0.8819], ["O", 0.175, 0.4854, 0.7112], ["Nb", 0.1539, 0.889, 0.0257], ["Nb", 0.6873, 0.3122, 0.6447], ["O", 0.024, 0.8927, 0.9559], ["Nb", 0.8816, 0.5499, 0.981], ["O", 0.5283, 0.8507, 0.2827], ["Y", 0.9974, 0.1054, 0.6744], ["O", 0.7452, 0.9015, 0.1617], ["O", 0.1735, 0.14, 0.7018], ["O", 0.8868, 0.4295, 0.2964], ["O", 0.9357, 0.7796, 0.6173], ["O", 0.2668, 0.8782, 0.8967]]}, "run_times": ["r²SCAN and HSE06 on the channel's crystal in our DFT code (8 atoms): 8 s on 16 vCPUs (Intel Xeon).", "melt and quench of the insulator on the channel with PET-MAD, 10 runs (279 atoms): 1,115 to 1,796 s each on 16 vCPUs (AMD EPYC).", "r²SCAN relaxation of the stack in our DFT code, 10 runs (375 atoms): 280 to 901 s each on 16 vCPUs (Intel Xeon).", "melt, quench and vibrations of the glass with PET-MAD, on its energy's gradient, 6 runs (99 atoms): 3,350 to 3,581 s each on 4 vCPUs (AMD EPYC).", "r²SCAN relaxation of the glass in our DFT code, 6 runs (99 atoms): 157 to 786 s each on 16 vCPUs (AMD EPYC, Intel Xeon).", "levels of the glass in our DFT code, once with HSE06 and twice with dielectric-dependent PBE0, 6 runs (99 atoms): 423 to 667 s each on 16 vCPUs (Intel Xeon)."]}